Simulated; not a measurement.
{"formula": "Ba12Pd6Sn", "space_group": "Im-3", "property": "Bader charges", "method": {"name": "r²SCAN, with Bader's analysis of the density", "program": "our DFT code", "known_error": "In our tests on over 100 crystals, our DFT code's and VASP's mean charges of an element differed by 0.01 e in the median, and by about 0.3 e at most, in perchlorates, where our DFT code's match a calculation with all the electrons."}, "notes": ["A Bader charge is not an oxidation state: in a salt it's usually smaller, and in an alloy it also counts how the atoms share the space.", "Our own script averages the atoms' charges, and gives any maximum of the density on a bond between two like atoms of a non-metal or metalloid to those atoms.", "The values leave out spin–orbit coupling.", "The remaining notes are on the crystal's structure and ground state.", "r²SCAN can give a metal moments that are too large, or that the real one lacks, and can choose the wrong order."], "caution": "Some of these results are doubtful; see the notes after them.", "values": {"mean_charges_e": null}, "structure": {"cell": {"a": 11.395}, "sites": [["Ba", "24g", 0, 0.1792, 0.3089], ["Pd", "12e", 0.1205, 0, 0.5], ["Sn", "2a", 0, 0, 0]], "relaxed_in": "r²SCAN", "starting_structure": "a calculated one from the Alexandria database"}, "ground_state": {"method": "r²SCAN", "program": "our DFT code", "energy_above_hull_meV_per_atom": 42, "magnetic_order": "ferromagnetic", "kind_of_order_is_decided_in_this_method": false}, "notes_on_the_results": {"notes": ["A run for this analysis departs from the ground state's: a moment differs by 1.00 μB. So one of the two isn't converged, or they are in different states. For that reason its figures, which follow, don't count as the crystal's values.", "Bader charges, in e, as each element's mean: Ba +0.96, Pd −1.39 and Sn −2.20.", "The density has maxima away from the nuclei, whose 0.93 electrons per formula unit belong to no atom.", "The atoms' regions have mean volumes, in Å³, of: Ba 35.9, Pd 36.1 and Sn 71.0. They leave out 3% of the cell, where the density is under 0.001 electrons per bohr³ or belongs to no atom.", "The remaining notes are on the crystal's structure and ground state.", "The magnetic order is undecided, since a rougher run with opposed spins, which are slight within the atomic spheres, ended near or below parallel spins and wasn't followed up.", "In its magnetic order, a distortion strains the crystal by up to 0.3% and shifts atoms by up to 0.03 Å, which is averaged out in the structure that is given."]}, "run_times": {"this_property": ["Our DFT code, r²SCAN single point with Bader charges, 2 runs (19 atoms, 5×5×5 k-mesh, spin-polarised): 2.2 to 4.0 min each on 16 vCPUs (Intel Xeon)."]}}